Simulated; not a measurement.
{"formula": "Fr2RaP2O6", "space_group": "R-3m", "property": "spin–orbit splittings at the band edges", "method": {"name": "r²SCAN with spin–orbit coupling", "program": "dft", "known_error": "In our tests on 11 semiconductors with no atom heavier than tellurium, r²SCAN's split-off energies were typically 5% under the measured ones (in Carrier and Wei, arXiv:cond-mat/0403409), while its gaps are usually too narrow, and its spin splittings have had only one test against measurement (Sakano et al., arXiv:1205.3005)."}, "notes": ["The bands, and so the gap, were made self-consistent with spin–orbit coupling, with no atom moved.", "The crystal has an inversion, which with time reversal keeps every level twofold, so no band's spins are split.", "Coordinates of k are in the reciprocal axes of the conventional cell.", "The remaining notes are on the crystal's structure and ground state.", "Nearly all the compounds of Fr and Ra from which the hull is built are copies of like elements' compounds, so a missing competing phase is likelier than usual.", "The gap in r²SCAN is typically 20 to 30% too narrow, by our tests."], "structure": {"cell": {"a": 6.471, "c": 18.497}, "sites": [["Fr", "6c", 0, 0, 0.2305], ["Ra", "3a", 0, 0, 0], ["P", "6c", 0, 0, 0.4406], ["O", "18h", 0.1313, 0.8687, 0.5834]], "relaxed_in": "r²SCAN", "starting_structure": "a guess, made by putting other elements into another crystal's structure, with its cell estimated from like compounds, by learned potentials and a fit to DFT's volumes"}, "values": {"r²SCAN_gap_without_the_coupling_eV": 4.65, "r²SCAN_gap_with_the_coupling_eV": 4.65, "valence_top_at": "zone-boundary point k = (0.5, 0, 0.5)", "conduction_bottom_at": "Γ", "valence_spin_splitting_meV": 0, "valence_spin_splitting_coefficient_α_eV_Å": 0, "conduction_spin_splitting_meV": 0, "conduction_spin_splitting_coefficient_α_eV_Å": 0}, "ground_state": {"method": "r²SCAN", "program": "dft", "energy_above_hull_meV_per_atom": 10, "magnetic_order": "none"}, "notes_on_the_results": {"notes": ["Without the coupling, neither edge is a threefold level that lies clear of the other bands, so no split-off energy is given."]}, "run_times": {"this_property": ["r²SCAN+SOC single point with band energies (11 atoms, 50 k-points, with a search for the band edges over many further k-points): 86 s on 16 vCPUs (Intel Xeon)."]}}